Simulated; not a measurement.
{"title": "A matched pair for the selective deposition of Mo: MoCl₅, with no inhibitor, on F-covered TiN and on SiO₂", "precursor": "MoCl₅ [molybdenum pentachloride]", "co-reactant": "H₂ [hydrogen]", "series": ["Selective deposition: MoCl₅ [molybdenum pentachloride], with no inhibitor, on two surfaces. The first is each member in turn, and the second is amorphous SiO₂ with 4.1 OH per nm²", "Selective deposition: each precursor, with no inhibitor, on two surfaces. The first is TiN(111), with a full layer of F in the places of the next N, and the second is amorphous SiO₂ with 4.1 OH per nm²"], "method": "Plane-wave PAW DFT, on periodic slabs. Learned potentials quenched any glass and proposed the poses and paths, and r²SCAN+rVV10 refined the lowest, so it gives the structures, bond lengths and charges. The other functionals' energies are single points on those structures, with hybrids only where the slab has a gap. A lower pose or path may exist, and only a few sorts of first reaction were searched.", "known_errors": "Such calculations failed our test of whether they predict a measured selectivity. A kinetic rule, which we fixed beforehand, turned their energies into a call of growth on one surface, on the other, or with no selectivity. It was right for 22 of 50 published cases (44%), where always saying “no selectivity” is right for 25. Of the 25 selective cases it got 6 and had 3 backwards, and it called 9 of the other 25 selective. Where all the functionals agreed it was right for 19 of 38. On 24 further cases it got 11, as does that same guess. This tests the slabs, the energies and that rule together, and says nothing of any one energy's accuracy. The simpler comparisons of rates that are given here weren't tested themselves, and neither they nor the methods' agreement should be read as a forecast of whether or where a film grows. Each surface is one small, ideal patch, which is taken to stay as it is. A rate is that of the most reactive site that was found, however scarce, so a face with few such sites can seem as reactive as one with many. Steps, grain boundaries, dirt, later reactions, the precursor's decomposition in the gas and the growth of nuclei are left out, so a ratio of first steps' rates isn't a film's selectivity. This method's transition states missed our check against measurements: r²SCAN+rVV10 put 18 of 19, mostly of small molecules on silicon and metals, lower against the gas than experiments do, and was off by 0.38 eV on average (76% of their mean size, or 3.7 decades in a rate at 250 °C), and rev-vdW-DF2 by 0.30 eV (59%). A second check judged r²SCAN+rVV10's mean errors by pass marks that we fixed beforehand. Its measurements are mostly of small molecules, and its desorptions mostly of weakly bound ones, near 200 K. The 55 free-energy barriers to desorption from metals were 22% off, mostly too high, which passes, but is no better than guessing one value for all (rev-vdW-DF2 was 30% off, mostly too low, and misses). Without Au and Ag r²SCAN+rVV10's error is 32%, which would miss. The 31 on bare oxides and graphite were 18% off, which passes (rev-vdW-DF2 was 29% off, and misses). The 20 prefactors of desorption were 1.5 decades off, mostly too high, which only just passes, but is no better than guessing one value for all. The 16 free-energy barriers to a first reaction on metals were 26% off, mostly too low, which misses (rev-vdW-DF2 was 26% off, mostly too low, and misses). The 14 free-energy barriers to a layer's decomposition on metals were 51% off, mostly too high, which misses, and is no better than guessing one value for all (rev-vdW-DF2 was 50% off, and misses). The worst was four times too high, in a perfect layer that left its fragments no free site, and 3 more layers gave no value. The 10 chances that a precursor reacts at a collision were 4.2 decades off, too high in 8, which misses, and is no better than guessing one value for all (rev-vdW-DF2 was 4.0 decades off, too high in 8, and misses). About half of those references are our estimates from the dose that saturates a face, whereas the calculation is for its best site. The 12 chances that H₂ or CH₄ reacts at a collision with a metal were 1.6 decades off, too high in 12, which passes (rev-vdW-DF2 was 1.0 decades off, too high in 10, and passes). The 43 full layers' densities were 27% off, which misses. On metals the outcome was right for 42 of 43 molecules that react on heating, and 18 of 27 that leave whole, which misses. Another 5 of its slowest cases hadn't ended. No rate was checked for a precursor of Mo, Ru or Hf, on a native oxide, or for any precursor on a layer. The SiO₂ slab isn't in its lowest form. The values here count from the slab as it was prepared, unless they say otherwise.", "definitions": "Energies are electronic ones, in eV, with no zero-point term. A binding energy, a top and a reaction energy count from the surface and the molecule apart, and are negative where they lie lower. A reaction's top is its highest saddle, or what stands in for one, and its products may lie higher still. Its barrier is that top above the whole molecule's bound state, as it's given. No barrier was searched between that state and the gas or a path's start, so the desorption barrier is taken as the binding's size. A reaction's values are those of the site where its path was followed, and its product may lie lower at another. A table of the fastest reaction's rates takes each method's own fastest at each temperature. A star marks what is bound to the surface, and ·H a molecule or ligand that has taken up a hydrogen.", "rates": {"about": "Rates are by transition-state theory, from each named method's energies on r²SCAN+rVV10's structures, with a value for each temperature. The spread is the range of the methods' logarithms. rev-vdW-DF2 and optB88-vdW are close kin, so their agreement shows little. Gases are ideal, with their translation, rigid rotation, symmetry number and spin. Calculated vibrations are r²SCAN+rVV10's harmonic ones, of the whole molecule and of the surface's light atoms that it engages. A small imaginary one counts as real, and any under 50 cm⁻¹ is raised to that. Estimated vibrations come from a rule of ours, which turns a gas's rigid motions into soft vibrations and is fitted to calculated ones, so their prefactors are only typical ones. On 919 calculated states, most of them outside that fit, it misses the free energy's thermal part by 12% on average (about 13-fold in a rate at 280 °C), and by far more with bulky ligands, so it's shifted to match a like calculated state where there is one. Where H₂ meets a precursor's fragment, the estimate for a top or an added product is instead the median of the like calculated ones, which misses those by 7% on average. Every site is taken to cover 0.2 nm², to match the calculated one, to ignore its neighbours and to trap each molecule that strikes it while it's empty. Desorption follows from that by detailed balance. “At once” marks a constant over kT/h, about 10¹³ s⁻¹, where this theory fails and no spread is given. A reaction's rate is how fast an unreacted site is converted for good, if that were its only reaction. A product can fall back until its by-product leaves, or until a further step uses it up, which is assumed to take a second. Only the time that a site spends unreacted is counted, so a rate can exceed that step's. The rate includes the wait for a molecule, so it can't exceed the collisions, and methods that all reach that limit may still differ on the barrier. Tunnelling, other conformers and a weakly bound molecule's free gliding are left out, so the spread isn't the whole error. These are single steps on an ideal face, and not rates of growth.", "celsius": [250, 400, 550], "pressures_Pa": {"precursor": 10, "co-reactant": 100}}, "surfaces": {"F-covered TiN": {"is": "TiN(111), with a full layer of F in the places of the next N", "note": "The full, ordered layer is an idealised ending.", "work_function_eV": {"r²SCAN+rVV10": 4.31}}, "SiO₂": {"is": "amorphous SiO₂ with 4.1 OH per nm²", "note": "This is one patch of 1.5 nm² of one glass, whose sites differ from each other and from other patches'. It has strained small rings, and hollows about 5 Å deep.", "slab's_band_edges_from_the_vacuum_eV": {"r²SCAN+rVV10": {"highest_filled": -8.15, "lowest_empty": -1.93}, "HSE06-D3(BJ)": {"highest_filled": -9.09, "lowest_empty": -1.75}}}}, "precursor_on_the_clean_surfaces": {"F-covered TiN": {"cell": "0.93 nm², 108 atoms before the gas, 3×3 k-points and 570 eV", "whole_molecule": {"held_by": "no bond or hydrogen bond, going by distances", "shortest_distances_Å": {"its Cl to the face's F": 3.06}, "bader_charge_of_the_bound_molecule_e": -0.39, "binding_energy_eV": {"r²SCAN+rVV10": -0.86, "rev-vdW-DF2": -0.56, "optB88-vdW": -0.76, "spread": "0.30 eV (35%)"}, "vibrations": "calculated", "desorption": {"log10_prefactor_per_second_at_400_C": 16.7, "log10_rate_constant_per_second": {"r²SCAN+rVV10": [9.8, 11.4, 12.3], "rev-vdW-DF2": [12.6, "at once", "at once"], "optB88-vdW": [10.7, 12.1, 12.9], "spread": [2.8, null, null]}}}, "fastest_reaction_by_r²SCAN+rVV10_at_400_C": {"equation": "F* + MoCl₅ → Cl* + MoFCl₄", "doubts": ["Its top is the highest structure on the lowest way through all that DFT's search calculated, and may be no true saddle.", "Some of these results are doubtful; see the notes after them."], "sort": "a swap of its Cl for the face's F", "lengths_at_its_top_Å": {"Mo–Cl, parting": 2.69, "Mo–F, forming": 2.52, "Cl–Ti, forming": 2.62}, "barrier_eV": {"r²SCAN+rVV10": 0.92, "rev-vdW-DF2": 1.21, "optB88-vdW": 1.13, "spread": "0.29 eV (32%)"}, "top_eV": {"r²SCAN+rVV10": 0.06, "rev-vdW-DF2": 0.65, "optB88-vdW": 0.37, "spread": "0.59 eV"}, "reaction_energy_with_the_by_product_in_the_gas_eV": {"r²SCAN+rVV10": -0.28, "rev-vdW-DF2": -0.18, "optB88-vdW": -0.17, "spread": "0.11 eV (39%)"}, "desorption_barrier_of_the_by_product_eV": {"r²SCAN+rVV10": 1.01, "rev-vdW-DF2": 0.37, "optB88-vdW": 0.61, "spread": "0.64 eV (63%)"}, "vibrations": "calculated and estimated", "log10_prefactor_per_second_at_400_C": 11.8, "notes_on_the_results": {"doubts": ["An approximate top stands in for its transition state, so its rate is rough."]}}, "log10_rate_of_the_fastest_reaction_per_site_per_second": {"r²SCAN+rVV10": [-2.7, -2.4, -2.1], "rev-vdW-DF2": [-8.4, -6.7, -5.7], "optB88-vdW": [-5.7, -4.7, -4.0], "spread": [5.7, 4.3, 3.6]}}, "SiO₂": {"cell": "1.45 nm², 101 atoms before the gas, 1×1 k-points and 540 eV", "whole_molecule": {"held_by": "1 bond between its Mo and the face's O and 1 hydrogen bond between its Cl and the face's H", "shortest_distances_Å": {"its Mo to the face's O": 2.28, "its Cl to the face's H": 2.11}, "bader_charge_of_the_bound_molecule_e": -0.04, "binding_energy_eV": {"r²SCAN+rVV10": -1.08, "rev-vdW-DF2": -0.9, "optB88-vdW": -1.18, "HSE06-D3(BJ)": -1.15, "spread": "0.28 eV (26%)"}, "vibrations": "calculated", "desorption": {"log10_prefactor_per_second_at_400_C": 17.6, "log10_rate_constant_per_second": {"r²SCAN+rVV10": [8.3, 10.4, 11.7], "rev-vdW-DF2": [10.0, 11.7, 12.8], "optB88-vdW": [7.4, 9.7, 11.1], "HSE06-D3(BJ)": [7.6, 9.9, 11.3], "spread": [2.6, 2.0, 1.7]}}}, "fastest_reaction_by_r²SCAN+rVV10_at_400_C": {"equation": "O–H* + MoCl₅ → O–MoCl₄* + HCl", "doubts": ["Some of these results are doubtful; see the notes after them."], "sort": "exchange of its Cl with the face's O–H", "lengths_at_its_top_Å": {"O–H, parting": 1.83, "H–Cl, forming": 1.31, "Mo–O, forming": 1.96}, "barrier_eV": {"r²SCAN+rVV10": 0.66, "rev-vdW-DF2": 0.6, "optB88-vdW": 0.56, "HSE06-D3(BJ)": 0.64, "spread": "0.10 eV (15%)"}, "reaction_energy_with_the_by_product_in_the_gas_eV": {"r²SCAN+rVV10": -0.2, "rev-vdW-DF2": -0.15, "optB88-vdW": -0.4, "HSE06-D3(BJ)": -0.35, "spread": "0.25 eV (125%)"}, "the_same_with_the_product_settled_to_a_lower_form_which_the_rates_do_not_use_eV": {"r²SCAN+rVV10": -0.67, "rev-vdW-DF2": -0.5, "optB88-vdW": -0.65, "HSE06-D3(BJ)": -0.72, "spread": "0.22 eV (33%)"}, "desorption_barrier_of_the_by_product_eV": {"r²SCAN+rVV10": 0.34, "rev-vdW-DF2": 0.31, "optB88-vdW": 0.4, "HSE06-D3(BJ)": 0.37, "spread": "0.09 eV (26%)"}, "vibrations": "calculated", "log10_prefactor_per_second_at_400_C": 13.3, "notes_on_the_results": {"doubts": ["Another proposed path, which might be lower, came to nothing in DFT."]}}, "log10_rate_of_the_fastest_reaction_per_site_per_second": {"r²SCAN+rVV10": [3.1, 2.3, 1.8], "rev-vdW-DF2": [2.2, 1.6, 1.2], "optB88-vdW": [4.1, 3.7, 3.1], "HSE06-D3(BJ)": [3.8, 3.0, 2.4], "spread": [1.9, 2.1, 1.9]}, "other_reactions": [{"equation": "MoCl₅ → MoCl₄* + Cl*", "no_result": "DFT followed it, but its top, its product or its rate was unsound, so its values are left out. As calculated it wasn't clearly faster than those that are given, though it might be."}]}}, "co_reactant_on_the_clean_surface": {"F-covered TiN": {"cell": "0.93 nm², 108 atoms before the gas, 3×3 k-points and 570 eV", "whole_molecule": {"held_by": "no bond or hydrogen bond, going by distances", "shortest_distances_Å": {"its H to the face's F": 2.83}, "bader_charge_of_the_bound_molecule_e": 0.01, "binding_energy_eV": {"r²SCAN+rVV10": -0.04, "rev-vdW-DF2": -0.05, "optB88-vdW": -0.07, "spread": "0.03 eV"}, "vibrations": "calculated", "desorption": {"log10_prefactor_per_second_at_400_C": 11.1, "log10_rate_constant_per_second": {"r²SCAN+rVV10": [11.8, 11.7, 11.6], "rev-vdW-DF2": [11.8, 11.6, 11.5], "optB88-vdW": [11.6, 11.5, 11.4], "spread": [0.2, 0.2, 0.2]}}}, "fastest_reaction_by_r²SCAN+rVV10_at_400_C": {"equation": "F* + H₂ → H* + HF", "sort": "condensation of its H–H with the face's F", "lengths_at_its_top_Å": {"H–H, parting": 0.93, "H–F, forming": 1.21, "H–Ti, forming": 2.0}, "barrier_eV": {"r²SCAN+rVV10": 1.8, "rev-vdW-DF2": 1.88, "optB88-vdW": 1.95, "spread": "0.15 eV (8%)"}, "top_eV": {"r²SCAN+rVV10": 1.75, "rev-vdW-DF2": 1.84, "optB88-vdW": 1.88, "spread": "0.13 eV (7%)"}, "reaction_energy_with_the_by_product_in_the_gas_eV": {"r²SCAN+rVV10": 1.61, "rev-vdW-DF2": 1.5, "optB88-vdW": 1.61, "spread": "0.11 eV (7%)"}, "desorption_barrier_of_the_by_product_eV": "The products lie under 0.1 eV higher apart than where the path ended, which may be a strained state.", "vibrations": "calculated", "log10_prefactor_per_second_at_400_C": 8.7}, "log10_rate_of_the_fastest_reaction_per_site_per_second": {"r²SCAN+rVV10": [-13.8, -9.9, -7.5], "rev-vdW-DF2": [-14.5, -10.5, -8.0], "optB88-vdW": [-15.0, -10.9, -8.3], "spread": [1.2, 1.0, 0.8]}}}, "comparison": {"about": "These are calculated steps on ideal slabs, and no forecast of whether or where a film grows, even where the methods agree. A rule that we built on such steps called 22 of 50 published cases of selective deposition rightly (44%), where always saying “no selectivity” gets 25. What follows comes from the same states as the rates above. The precursor's uptake is how often an empty site gains it for at least a second. Where the bound molecule stays that long, every collision is assumed to count, less any that a calculated saddle before that state turns back. Otherwise it's the collisions times the chance of its likeliest reaction that leaves its central atom there. It has a range where a product can fall back or carry that atom off, or where the whole molecule, if it ignored its neighbours, would fill most sites but leaves within a second, as the further step that uses that state up takes a second or no time. Where r²SCAN+rVV10 has a by-product leave within that second, its calculated exit is the further step, and gives no range.", "at_400_C": "By r²SCAN+rVV10, on F-covered TiN the precursor soon desorbs, and has no reaction, as far as our few DFT runs show, that leaves its central atom there. On F-covered TiN the precursor also reacts and leaves again (F* + MoCl₅ → Cl* + MoFCl₄), at very roughly 10^-2 s⁻¹, which doesn't deposit its central atom but changes the face. On SiO₂ the precursor is taken up by reacting (O–H* + MoCl₅ → O–MoCl₄* + HCl), at about 10^2 s⁻¹. On SiO₂ that reaction may have an easier way than the one that is given, so the rate may be too low."}, "run_times": {"about": "Measured hours of all the calculations that this pair draws on, most of which other records share. A card is a GPU.", "programs": ["dft", "dft", "PET-MAD-S 1.6.0", "simple-dftd3 1.7"], "r²SCAN+rVV10": {"core_hours": 1150.17}, "rev-vdW-DF2": {"core_hours": 32.22}, "optB88-vdW": {"core_hours": 32.55}, "HSE06-D3(BJ)": {"core_hours": 6.76, "card_hours": 0.06}, "ωB97M-V": {"core_hours": 2.57}, "searches, and other runs": {"core_hours": 133.17, "card_hours": 0.06}}}